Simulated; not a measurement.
{"formula": "In3SnS6", "space_group": "P2_1/m", "property": "orbital make-up of the electronic states", "method": {"name": "r²SCAN+rVV10, with Löwdin's projections of the states", "program": "our DFT code", "known_error": "In our tests on 61 crystals, our DFT code and VASP agreed within 0.05 eV on a centre and 1 point on a share nine times in ten, but another choice of orbitals often changes a share by 10 to 60% of itself, and typically moves a centre by 0.1 eV, or by 0.3 for an early metal's d and 0.7 for a metal's p."}, "notes": ["Our DFT code projects the states on free atoms' orbitals, made orthogonal by Löwdin's method, and our own script averages over energy, so counts and shares are approximate.", "A shell's centre is the mean energy of the middle 80% of its filled states, over all its element's atoms, and its marks are the means around their 10% and 90% points. Its count includes its share of the bonds, so a formally empty shell has one too.", "Energies are from the Fermi level, and states are counted down to −17 eV. A shell may have gaps between its marks, so its centre is a mean and needn't be a level. Weight in a distant band can pull a mark far out, and the centre too.", "Densities of states are of both spins, and are converged to about 5%, except beside narrow peaks and in dips. Those at the Fermi level are averaged over about 0.1 eV, so beside a steep edge they take in its tail.", "The rest of the states lies in shells that aren't named, such as most elements' outer s, or in no orbital, as between the atoms.", "These states are calculated without spin–orbit coupling, which would split In 5p and Sn 5p."], "caution": "The crystal's structure or ground state is in some doubt; see the notes after the results.", "structure": {"cell": {"a": 11.17, "b": 3.737, "c": 11.362, "beta": 114.31}, "sites": [["In", "2e", 0.0662, 0.25, 0.1724], ["In", "2e", 0.3163, 0.25, 0.8975], ["In", "2e", 0.7906, 0.25, 0.5238], ["Sn", "2e", 0.4709, 0.25, 0.2732], ["S", "2e", 0.0467, 0.25, 0.3931], ["S", "2e", 0.1043, 0.25, 0.9406], ["S", "2e", 0.4093, 0.25, 0.5551], ["S", "2e", 0.5733, 0.25, 0.9206], ["S", "2e", 0.7141, 0.25, 0.264], ["S", "2e", 0.7535, 0.25, 0.7378]], "relaxed_in": "r²SCAN+rVV10", "starting_structure": "a calculated one from the Alexandria database"}, "values": {"filled_shells": {"In 5s": {"electrons_per_atom": 0.9, "centre_eV": -6.38, "lower_mark_eV": -13.2, "upper_mark_eV": -3.4}, "In 5p": {"electrons_per_atom": 1.5, "centre_eV": null, "lower_mark_eV": null, "upper_mark_eV": -2.0}, "Sn 5s": {"electrons_per_atom": 1.6, "centre_eV": -6.17, "lower_mark_eV": -10.7, "upper_mark_eV": -0.9}, "Sn 5p": {"electrons_per_atom": 1.8, "centre_eV": null, "lower_mark_eV": null, "upper_mark_eV": -1.8}, "S 3p": {"electrons_per_atom": 4.6, "centre_eV": -2.8, "lower_mark_eV": -5.9, "upper_mark_eV": -1.0}}, "states_at_the_fermi_level_per_eV_per_atom": 0.088, "mean_states_per_eV_per_atom_in_ranges_from_the_fermi_level": {"−1.5 to 0 eV": 0.51, "−0.3 to 0 eV": 0.088, "0 to 0.3 eV": 0.12, "0 to 1.5 eV": 0.08}, "shares_at_the_fermi_level_percent": {"S 3p": 59, "Sn 5s": 24, "Sn 5p": 5, "In 5p": 4, "In 5s": 4, "the rest": 5}, "states_at_the_fermi_level_per_eV_per_atom_of_its_element": {"In 5s": 0.011, "In 5p": 0.012, "Sn 5s": 0.21, "Sn 5p": 0.043, "S 3p": 0.087}}, "ground_state": {"method": "r²SCAN+rVV10", "program": "our DFT code", "energy_above_hull_meV_per_atom": 87, "magnetic_order": "none"}, "notes_on_the_results": {"notes": ["Part of In 5p lies far down, among the s bands, which pull its lower mark down to −13.5 eV, and can pull its centre too, which comes out at −6.59 eV, so neither is given as a value.", "Part of Sn 5p lies far down, among the s bands, which pull its lower mark down to −13.3 eV, and can pull its centre too, which comes out at −5.46 eV, so neither is given as a value.", "Within 1.5 eV of the Fermi level the density of states, per eV and atom and averaged over about 0.1 eV, is highest (0.96) at −1.45 eV. Unaveraged, it is under 0.002, as in a gap or a very light band, from about +0.58 to +1.23 eV.", "The remaining notes are on the crystal's structure and ground state.", "The crystal's strongest bonds, judged by their lengths, formed layers before its relaxation, and now form a three-dimensional network.", "Started from a learned potential's guess instead, DFT relaxes the crystal into another form, with space group P2_1/m and 22.29 Å³ per atom, which is 15 meV per atom lower, and which the energy above the hull doesn't count."]}, "run_times": {"this_property": ["Our DFT code, r²SCAN+rVV10 single point with density of states (20 atoms, 160 k-points, 882-point k-mesh for the density of states): 97 s on 16 vCPUs (AMD EPYC)."]}}